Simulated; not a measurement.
{"series": "Core levels after adsorption of compounds of Ga on bare RuAl(110)", "what_changes": "the ligands", "about": "These values are gathered from the members' own records, and the series may have further members that aren't given here. A pair of members is compared in the methods that have both. The methods disagree on it if two put it in opposite orders, each by more than any stated margin, and it's otherwise too close to tell if one is within that margin. Signs are counted likewise. A percentage is null where the mean size is within the margin. Agreement between methods doesn't show that they're right.", "quantities": [{"quantity": "Ga 2p3/2 binding energy from the Fermi level, in eV", "methods_and_checks": ["Plane-wave PAW DFT in VASP 6.6.1, as the difference of total energies with and without a core hole, corrected on a surface for the hole's periodic images. Each functional takes the same structure, which r²SCAN+rVV10 in our DFT code relaxed, mostly from a learned potential's proposal. Each element's binding energies are tied to one measured line, so the functionals' agreement on their size shows little, and it's their changes between members that test them. The runs have a frozen core, and on our test molecules r²SCAN's 2p shifts of Al, Si, P and S were on average 6 to 7% larger than all-electron PySCF's, by up to 0.6 eV, and some metals' were off by as large a share or more. A small shift whose initial- and final-state parts nearly cancel can be off by a larger one. A member with unlike atoms of an element gives the sort that its note names. Unless the quantity names an element, that atom can be of another element from one member to the next, as the one that binds comes first. Outside metals each face has its own zero, its vacuum level, so a change of binding energy between faces includes that of their potentials, and spectra wouldn't show it as it stands. Members can differ in their site and coverage, and their own records have the known errors."], "members": [{"member": "GaMe3", "note": "2p3/2 of Ga in GaMe3, bonded to 3 C, and to 2 Ru and Al of the surface; its sort is unchecked against measurements", "r²SCAN": 1116.17, "RPBE": 1116.16, "PBEsol": 1116.14}, {"member": "GaEt3", "note": "2p3/2 of Ga in GaEt3, bonded to 2 C, and to 2 Ru and Al of the surface; its own record has a doubt; its sort is unchecked against measurements", "r²SCAN": 1116.15, "RPBE": 1116.13, "PBEsol": 1116.11}], "agreement": {"margin": 0.1, "all methods": {"on_each_member's_sign": {"agree": 2, "disagree": 0}, "on_each_pair's_order": {"agree": 0, "disagree": 0, "too_close_to_tell": 1}}, "RPBE against r²SCAN": {"on_each_member's_sign": {"agree": 2, "disagree": 0}, "on_each_pair's_order": {"agree": 0, "disagree": 0, "too_close_to_tell": 1}, "mean_difference": -0.015, "mean_absolute_difference_as_percent_of_the_mean_size": 0.0, "mean_absolute_difference_in_changes_between_members_as_percent_of_their_mean_size": null}, "PBEsol against r²SCAN": {"on_each_member's_sign": {"agree": 2, "disagree": 0}, "on_each_pair's_order": {"agree": 0, "disagree": 0, "too_close_to_tell": 1}, "mean_difference": -0.035, "mean_absolute_difference_as_percent_of_the_mean_size": 0.0, "mean_absolute_difference_in_changes_between_members_as_percent_of_their_mean_size": null}}}, {"quantity": "shift of the named atom's line from the free molecule's, in eV", "methods_and_checks": ["Plane-wave PAW DFT in VASP 6.6.1, as the difference of total energies with and without a core hole, corrected on a surface for the hole's periodic images. Each functional takes the same structure, which r²SCAN+rVV10 in our DFT code relaxed, mostly from a learned potential's proposal. Each element's binding energies are tied to one measured line, so the functionals' agreement on their size shows little, and it's their changes between members that test them. The runs have a frozen core, and on our test molecules r²SCAN's 2p shifts of Al, Si, P and S were on average 6 to 7% larger than all-electron PySCF's, by up to 0.6 eV, and some metals' were off by as large a share or more. A small shift whose initial- and final-state parts nearly cancel can be off by a larger one. A member with unlike atoms of an element gives the sort that its note names. Unless the quantity names an element, that atom can be of another element from one member to the next, as the one that binds comes first. Outside metals each face has its own zero, its vacuum level, so a change of binding energy between faces includes that of their potentials, and spectra wouldn't show it as it stands. Members can differ in their site and coverage, and their own records have the known errors."], "members": [{"member": "GaMe3", "note": "2p3/2 of Ga in GaMe3, bonded to 3 C, and to 2 Ru and Al of the surface; counted from free GaMe3's Ga bonded to 3 C; its sort is unchecked against measurements", "r²SCAN": -2.24, "RPBE": -2.27, "PBEsol": -2.13}, {"member": "GaEt3", "note": "2p3/2 of Ga in GaEt3, bonded to 2 C, and to 2 Ru and Al of the surface; counted from free GaEt3's Ga bonded to 3 C; its own record has a doubt; its sort is unchecked against measurements", "r²SCAN": -1.87, "RPBE": -1.9, "PBEsol": -1.75}], "agreement": {"margin": 0.1, "all methods": {"on_each_member's_sign": {"agree": 2, "disagree": 0}, "on_each_pair's_order": {"agree": 1, "disagree": 0}}, "RPBE against r²SCAN": {"on_each_member's_sign": {"agree": 2, "disagree": 0}, "on_each_pair's_order": {"agree": 1, "disagree": 0}, "mean_difference": -0.03, "mean_absolute_difference_as_percent_of_the_mean_size": 1.5, "mean_absolute_difference_in_changes_between_members_as_percent_of_their_mean_size": 0.0}, "PBEsol against r²SCAN": {"on_each_member's_sign": {"agree": 2, "disagree": 0}, "on_each_pair's_order": {"agree": 1, "disagree": 0}, "mean_difference": 0.115, "mean_absolute_difference_as_percent_of_the_mean_size": 5.6, "mean_absolute_difference_in_changes_between_members_as_percent_of_their_mean_size": 2.7}}}, {"quantity": "C 1s binding energy from the Fermi level, in eV", "methods_and_checks": ["Plane-wave PAW DFT in VASP 6.6.1, as the difference of total energies with and without a core hole, corrected on a surface for the hole's periodic images. Each functional takes the same structure, which r²SCAN+rVV10 in our DFT code relaxed, mostly from a learned potential's proposal. Each element's binding energies are tied to one measured line, so the functionals' agreement on their size shows little, and it's their changes between members that test them. The runs have a frozen core, and on our test molecules r²SCAN's 2p shifts of Al, Si, P and S were on average 6 to 7% larger than all-electron PySCF's, by up to 0.6 eV, and some metals' were off by as large a share or more. A small shift whose initial- and final-state parts nearly cancel can be off by a larger one. A member with unlike atoms of an element gives the sort that its note names. Unless the quantity names an element, that atom can be of another element from one member to the next, as the one that binds comes first. Outside metals each face has its own zero, its vacuum level, so a change of binding energy between faces includes that of their potentials, and spectra wouldn't show it as it stands. Members can differ in their site and coverage, and their own records have the known errors."], "members": [{"member": "GaMe3", "note": "1s of C in GaMe3, bonded to 3 H and Ga, and to Ru of the surface; its sort is unchecked against measurements", "r²SCAN": 283.31, "RPBE": 283.39, "PBEsol": 283.45}, {"member": "GaEt3", "note": "1s of C in GaEt3, bonded to 2 H and C, and to Ru of the surface; its own record has a doubt; its sort is unchecked against measurements", "r²SCAN": 283.79, "RPBE": 283.86, "PBEsol": 283.96}], "agreement": {"margin": 0.1, "all methods": {"on_each_member's_sign": {"agree": 2, "disagree": 0}, "on_each_pair's_order": {"agree": 1, "disagree": 0}}, "RPBE against r²SCAN": {"on_each_member's_sign": {"agree": 2, "disagree": 0}, "on_each_pair's_order": {"agree": 1, "disagree": 0}, "mean_difference": 0.075, "mean_absolute_difference_as_percent_of_the_mean_size": 0.0, "mean_absolute_difference_in_changes_between_members_as_percent_of_their_mean_size": 2.1}, "PBEsol against r²SCAN": {"on_each_member's_sign": {"agree": 2, "disagree": 0}, "on_each_pair's_order": {"agree": 1, "disagree": 0}, "mean_difference": 0.155, "mean_absolute_difference_as_percent_of_the_mean_size": 0.1, "mean_absolute_difference_in_changes_between_members_as_percent_of_their_mean_size": 6.2}}}, {"quantity": "shift from the substrate's own line, of a surface atom that the species has changed, in eV", "methods_and_checks": ["Plane-wave PAW DFT in VASP 6.6.1, as the difference of total energies with and without a core hole, corrected on a surface for the hole's periodic images. Each functional takes the same structure, which r²SCAN+rVV10 in our DFT code relaxed, mostly from a learned potential's proposal. Each element's binding energies are tied to one measured line, so the functionals' agreement on their size shows little, and it's their changes between members that test them. The runs have a frozen core, and on our test molecules r²SCAN's 2p shifts of Al, Si, P and S were on average 6 to 7% larger than all-electron PySCF's, by up to 0.6 eV, and some metals' were off by as large a share or more. A small shift whose initial- and final-state parts nearly cancel can be off by a larger one. A member with unlike atoms of an element gives the sort that its note names. Unless the quantity names an element, that atom can be of another element from one member to the next, as the one that binds comes first. Outside metals each face has its own zero, its vacuum level, so a change of binding energy between faces includes that of their potentials, and spectra wouldn't show it as it stands. Members can differ in their site and coverage, and their own records have the known errors."], "members": [{"member": "GaMe3", "note": "3d5/2 of surface Ru bonded to 6 Al and 4 Ru, and to C and Ga of the species; its sort is unchecked against measurements", "r²SCAN": 0.13, "RPBE": 0.11, "PBEsol": 0.13}, {"member": "GaEt3", "note": "3d5/2 of surface Ru bonded to 6 Al and 4 Ru, and to C and Ga of the species; its own record has a doubt; its sort is unchecked against measurements", "r²SCAN": 0.27, "RPBE": 0.24, "PBEsol": 0.24}], "agreement": {"margin": 0.1, "all methods": {"on_each_member's_sign": {"agree": 2, "disagree": 0}, "on_each_pair's_order": {"agree": 1, "disagree": 0}}, "RPBE against r²SCAN": {"on_each_member's_sign": {"agree": 2, "disagree": 0}, "on_each_pair's_order": {"agree": 1, "disagree": 0}, "mean_difference": -0.025, "mean_absolute_difference_as_percent_of_the_mean_size": 12.5, "mean_absolute_difference_in_changes_between_members_as_percent_of_their_mean_size": 7.1}, "PBEsol against r²SCAN": {"on_each_member's_sign": {"agree": 2, "disagree": 0}, "on_each_pair's_order": {"agree": 1, "disagree": 0}, "mean_difference": -0.015, "mean_absolute_difference_as_percent_of_the_mean_size": 7.5, "mean_absolute_difference_in_changes_between_members_as_percent_of_their_mean_size": 21.4}}}]}